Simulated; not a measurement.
{"formula": "Ba4LaZr3O12", "space_group": "Im-3m", "property": "relaxed structure and formation energy", "method": {"name": "r²SCAN", "program": "dft", "known_error": "On oxides and halides in our tests, it missed measured formation enthalpies by 0.07 eV per atom and volumes by 1% on average. Its competing phases and elements may have used any of our builds. Put on one zero, their energies agreed within 0.13 meV per atom in nine of ten, but about one magnetic run in fifty ended in another state."}, "notes": ["A learned potential took the relaxation's first steps, and DFT finished it. No distortion of lower symmetry was looked for, except any that an order of spins or orbitals brings, so the crystal may be unstable against one.", "The hull is built from a list of measured and predicted phases of these elements, in the same method. Most of those were relaxed by a learned potential and then loosely by DFT, which in a few left the potential's cell as it was.", "In our tests the cohesive energies of 22 transition metals missed by 0.4 eV per atom on average, and a compound carries its elements' errors in proportion.", "The states at the Fermi level are averaged over about 0.1 eV.", "A label such as O1 counts that element's sites, in the structure's order.", "The formation energy is relative to bcc Ba, double hcp La, ω-Zr (lower in r²SCAN than its usual form) and O₂ molecules.", "Our list of phases has no other structure of this formula, so none was compared.", "Without a U, r²SCAN can turn an insulating oxide or halide with moments into a metal.", "r²SCAN can give a metal moments that are too large, or that the real one lacks, and can choose the wrong order."], "caution": "Some of these results are doubtful; see the notes after them.", "structure": {"cell": {"a": 8.61}, "sites": [["Ba", "8c", 0.25, 0.25, 0.25], ["La", "2a", 0, 0, 0], ["Zr", "6b", 0, 0.5, 0.5], ["O", "12d", 0.25, 0, 0.5], ["O", "12e", 0.2651, 0, 0]], "relaxed_in": "r²SCAN", "before_relaxation": {"source": "a calculated one from the Alexandria database", "space_group": "Im-3m", "cell": {"a": 8.7}, "sites": [["Ba", "8c", 0.25, 0.25, 0.25], ["La", "2a", 0, 0, 0], ["Zr", "6b", 0, 0.5, 0.5], ["O", "12d", 0.25, 0, 0.5], ["O", "12e", 0.2639, 0, 0]]}}, "values": {"formation_energy_eV_per_atom": -3.355, "energy_above_hull_meV_per_atom": 102, "cohesive_energy_eV_per_atom": 6.52, "band_gap_eV": 0.0, "states_at_fermi_level_per_eV_per_atom": 0.23, "unenhanced_sommerfeld_coefficient_mJ_per_K2_per_mol_of_atoms": 0.53, "density_g_per_cm3": 6.0, "volume_Å3_per_atom": 15.96, "magnetic_order": "ferromagnetic", "kind_of_order_is_decided_in_this_method": false, "net_moment_μB_per_formula_unit": 1.0, "dimensions_of_bonding": 3, "is_polar": false, "nearest_neighbours_Å": {"Zr–O": 2.02, "La–O": 2.28, "Ba–O": 3.04}, "neighbours": {"Ba": "12 O (6 at 3.04 and 6 at 3.05 Å) [BaO₁₂ cuboctahedron]", "La": "6 O at 2.28 Å [LaO₆ octahedron]", "Zr": "6 O (2 at 2.02 and 4 at 2.15 Å) [ZrO₆ octahedron]", "O1": "2 Zr at 2.15 Å (180° apart) and 4 Ba at 3.04 Å", "O2": "1 Zr at 2.02 Å, 1 La at 2.28 Å and 4 Ba at 3.05 Å"}, "shortest_distances_of_other_pairs_Å": {"Ba–La": 3.73, "Ba–Zr": 3.73}, "lowest_mixture_of_other_formulas": [{"formula": "Ba4Zr3O10", "space_group": "I4/mmm", "share_of_atoms": 0.425, "formation_energy_eV_per_atom": -3.509, "structure_is_from": "Alexandria"}, {"formula": "BaZrO3", "space_group": "Pm-3m", "share_of_atoms": 0.375, "formation_energy_eV_per_atom": -3.596, "structure_is_from": "the Materials Project"}, {"formula": "La2O3", "space_group": "P-3m1", "share_of_atoms": 0.125, "formation_energy_eV_per_atom": -3.683, "structure_is_from": "the Materials Project"}, {"formula": "BaO2", "space_group": "I4/mmm", "share_of_atoms": 0.075, "formation_energy_eV_per_atom": -2.087, "structure_is_from": "the Materials Project"}], "energy_above_that_mixture_meV_per_atom": 102}, "notes_on_the_results": {"notes": ["Through its 12 O, Ba shares faces with 6 Ba, 2 La and 6 Zr, and corners with 12 Ba. Through its 6 O, La shares faces with 8 Ba, and corners with 6 Zr. Through its 6 O, Zr shares faces with 8 Ba, and corners with 2 La and 4 Zr (Zr–O–Zr 180°).", "The magnetic order is undecided, since a rougher run with opposed spins, which are slight within the atomic spheres, ended near or below parallel spins and wasn't followed up.", "Its Fermi level lies about 0.2 eV below a gap of about 3.8 eV, with 1 hole between them for every 20 atoms. A functional without exact exchange, or a high symmetry, can spread out a carrier that the real crystal traps."]}, "run_times": {"relaxation_and_ground_state": ["The learned potential PET-MAD, first guess at the structure, which DFT may not use (20 atoms): 10 s on 4 vCPUs (AMD EPYC).", "r²SCAN single point, 5 runs (20 atoms): from 7 s (3×3×3 k-mesh, spin-polarised) to 29 s (7×7×7 k-mesh) on 4 vCPUs, summing to 68 s.", "r²SCAN single point, 3 runs (spin-polarised): from 7 s to 12 s (both of those: 40 atoms, 32 k-points, light settings) on 16 vCPUs (AMD EPYC), summing to 27 s.", "r²SCAN relaxation, 2 runs (20 atoms, 5×5×5 k-mesh): 7 s (spin-polarised, 5 steps) and 7 s (4 steps) on 16 vCPUs (AMD EPYC).", "r²SCAN single point with band energies, 2 runs (20 atoms, 7×7×7 k-mesh, spin-polarised): 11 s (bands at 11 k-points) and 14 s (bands at 47 k-points) on 16 vCPUs (AMD EPYC).", "Together these used 23 vCPU-minutes."]}}